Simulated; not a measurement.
{"material": "amorphous SiO₂/largely crystalline HfO₂ with an oxide layer of 75% Rb and 25% Nb", "family": "dipole layers between amorphous silica and largely crystalline hafnia", "design": {"dopant": "Nb", "codopant": "Rb", "share": 75}, "added_cations_1e14_per_cm2": {"Nb": 1.81, "Rb": 5.44}, "method": "Learned potentials made this structure. NEP89 quenched the two films, and PET-MAD relaxed them, and then, with every mass set to 25 u, melted the middle of the stack at 5000 K, held it at 3200 K for 4.5 ps, cooled it to 1400 K in 9 ps and then to 100 K, and relaxed it. r²SCAN at 500 eV (PAW, Γ point, dipole correction) then relaxed it for up to 12 steps, towards 0.12 eV/Å. Atoms tagged 0 stayed where the potentials put them, and those tagged 2 moved as one body. The undoped stacks' and crystalline oxides' values were calculated beforehand in the DFT code, with the same PAW files. A threshold shift is the vacuum step of a blank, which is the same stack with a layer of HfO₂, less this stack's.", "check_against_measurements": "This method missed its check: for six elements, differences between mean shifts were 0.32 V off, where 0.25 was allowed and predicting no change gives 0.44. That supports a large change's direction, and not its size. The other quantities are unchecked. No measured shift was compared for Nb. No measured shift was compared for Rb.", "limits": "There is no silicon channel, gate metal or fixed charge, and the layer was put at the interface by hand. The potentials have no explicit long-range electrostatics. PET-MAD's energies favour large dipoles more than r²SCAN's do, so it probably exaggerates differences between layers. The slab's free faces can set its gap. The melt's height is fixed by an assumed volume for each oxide, which the added thickness mostly repeats.", "note": "This is one small glass. Its step scatters from glass to glass by 0.6 to 1.2 V, depending on the layer, so only the mean of many is a prediction. A state's shares are as the DFT code divides it among the atoms, and another division would give other shares.", "zero_of_the_shifts": "The blank only adds HfO₂ to HfO₂, which should shift nothing, yet its vacuum step lies 0.26 ± 0.05 V from that of the stack with no layer, for an unknown cause. So the zero of these shifts is unsure by about that much, and those from the blank were mostly more negative than the measured ones.", "threshold_shift_of_all_cells_V": {"mean": -1.664, "standard_error": 0.115, "cells": 126, "mean_from_the_stack_with_no_layer": -1.396}, "r2SCAN": {"vacuum_step_hafnia_less_silica_eV": -0.881, "slab_gap_eV": 3.331, "highest_filled_state_shares": {"Si": 0.05, "O": 0.94, "Hf": 0.0, "Rb": 0.01, "Nb": 0.0}, "lowest_empty_state_shares": {"Si": 0.01, "O": 0.34, "Hf": 0.05, "Rb": 0.01, "Nb": 0.59}, "threshold_shift_V": -0.663, "largest_force_left_eV_per_angstrom": 0.107, "dopants": {"Nb": {"effective_coordination_number": 4.48, "oxygen_bond_angstrom": 1.901, "share_of_its_oxygens_on_Si": 0.2, "share_of_its_oxygens_on_Hf": 0.7}, "Rb": {"effective_coordination_number": 4.88, "oxygen_bond_angstrom": 2.909, "share_of_its_oxygens_on_Si": 0.73, "share_of_its_oxygens_on_Hf": 0.23}}, "Si_O_Si_bridges": 46, "oxygens_on_one_Si": 5, "O_O_bonds": 0}, "structure_from_the_learned_potentials": {"cell_angstrom": [10.5, 10.5, 30.0], "elements": "Si O Si Si Si O O O O Si O O Si O O O O O Si O O Si O O Si Si O Si O Si O O O O Si O O Si O Si O O O Si Si O Si Si Si O Si O O O Si O O O O O O O O Si O O O O O Si O O Hf O Hf O O O O O O Hf O O O Hf Hf O Hf O O Hf Hf Hf O O Hf O Hf O O Hf Hf Hf O Hf O O O Hf O O Hf Hf Hf O O O O O O Hf O O Hf O O O O O O O O O O Hf O O Hf Hf O O O O O O Rb O Rb O O Nb O Rb Rb O Nb Rb Rb O", "tags": "0000100111000100000111001101100111011011100001101100001110011011110010002212121222122121222221112111211221222211221221211221112222211111121111111111111111111111", "positions_angstrom": [[8.664, 9.329, 6.486], [10.185, 8.838, 6.425], [7.684, 6.596, 6.339], [7.259, 2.282, 8.765], [8.464, 8.605, 11.601], [2.057, 10.131, 6.407], [5.978, 1.662, 7.971], [2.963, 5.406, 11.52], [4.645, 7.441, 12.182], [2.796, 2.375, 9.354], [9.453, 3.037, 5.492], [3.985, 9.291, 7.882], [4.941, 5.082, 6.512], [9.912, 10.497, 9.225], [10.035, 4.465, 7.741], [1.264, 8.725, 8.471], [8.048, 9.364, 8.006], [1.68, 3.224, 8.538], [7.469, 8.053, 8.806], [4.649, 9.969, 13.121], [3.603, 7.302, 9.762], [0.826, 10.256, 14.223], [6.226, 5.941, 5.996], [8.746, 0.332, 5.876], [5.266, 4.371, 9.418], [4.1, 6.427, 11.045], [8.416, 2.32, 7.65], [9.13, 0.742, 10.432], [4.17, 3.204, 9.614], [5.539, 1.998, 6.426], [4.389, 0.881, 6.155], [0.827, 6.528, 12.325], [10.024, 8.29, 10.62], [7.744, 1.465, 10.044], [3.386, 0.126, 7.197], [2.334, 2.002, 10.878], [0.643, 4.947, 10.226], [2.026, 5.938, 6.36], [8.787, 10.24, 11.654], [5.292, 9.022, 12.046], [6.769, 3.731, 9.319], [6.88, 1.986, 5.503], [7.811, 8.13, 5.738], [4.512, 8.522, 9.184], [0.859, 4.606, 8.655], [10.205, 1.829, 10.973], [1.096, 1.106, 11.442], [1.22, 8.806, 6.849], [1.36, 5.096, 11.761], [5.34, 5.408, 10.653], [9.922, 4.499, 6.112], [8.8, 5.603, 5.717], [1.813, 5.718, 7.961], [5.887, 7.891, 8.665], [10.444, 7.273, 13.462], [1.126, 3.89, 12.726], [6.892, 8.868, 12.359], [4.932, 5.23, 8.116], [3.539, 5.602, 5.894], [1.389, 10.143, 10.78], [0.935, 0.893, 13.044], [0.9, 5.006, 5.596], [4.918, 9.444, 10.474], [0.42, 9.29, 9.762], [7.714, 7.839, 10.35], [8.952, 7.622, 12.833], [4.967, 3.49, 6.202], [1.839, 7.519, 6.107], [10.157, 0.069, 15.341], [8.409, 1.913, 6.079], [7.998, 6.759, 7.954], [3.024, 1.074, 8.44], [6.294, 5.28, 22.982], [7.406, 3.53, 22.691], [4.61, 0.06, 20.334], [10.127, 0.028, 22.494], [0.778, 8.856, 20.751], [7.736, 1.781, 24.505], [8.466, 3.644, 18.817], [4.927, 1.777, 24.457], [10.126, 3.523, 22.49], [3.63, 0.027, 24.08], [4.675, 0.539, 16.251], [2.158, 0.026, 22.688], [7.407, 0.032, 22.692], [2.069, 8.605, 18.989], [1.042, 1.777, 22.971], [6.028, 5.291, 20.856], [1.044, 8.777, 22.973], [2.486, 8.778, 24.503], [2.485, 1.78, 24.497], [8.882, 3.527, 24.078], [1.044, 5.276, 22.972], [9.85, 3.55, 20.355], [8.752, 1.824, 20.56], [8.09, 9.104, 16.992], [6.295, 8.781, 22.98], [0.752, 6.961, 18.891], [9.86, 7.028, 20.361], [8.74, 5.288, 20.722], [4.878, 0.03, 22.497], [4.64, 7.033, 20.357], [2.056, 5.309, 19.335], [8.881, 0.03, 24.08], [7.738, 5.278, 24.508], [2.074, 2.046, 19.062], [10.18, 1.778, 24.45], [4.928, 5.279, 24.456], [2.156, 7.027, 22.69], [6.292, 1.78, 22.981], [3.528, 8.782, 20.45], [3.248, 3.688, 18.821], [3.63, 7.026, 24.082], [3.628, 3.527, 24.08], [9.9, 10.487, 20.403], [10.125, 7.026, 22.49], [4.928, 8.777, 24.453], [3.01, 0.129, 18.818], [2.485, 5.277, 24.502], [0.283, 10.262, 18.445], [6.05, 1.804, 20.8], [8.884, 7.028, 24.081], [7.738, 8.784, 24.507], [0.729, 3.671, 18.868], [4.661, 3.549, 20.373], [3.506, 5.289, 20.754], [4.877, 7.028, 22.497], [10.18, 5.275, 24.447], [4.877, 3.528, 22.498], [2.157, 3.529, 22.685], [10.18, 8.773, 24.449], [6.03, 8.737, 20.816], [8.458, 6.943, 18.81], [3.244, 6.894, 18.82], [3.536, 1.838, 20.537], [7.262, 8.718, 19.145], [0.756, 5.287, 20.881], [7.406, 7.031, 22.697], [7.305, 1.858, 19.104], [7.301, 5.285, 19.292], [0.773, 1.689, 20.683], [8.726, 8.725, 20.607], [6.011, 3.578, 18.858], [5.957, 0.006, 18.874], [2.009, 1.767, 17.051], [2.265, 10.433, 14.91], [3.154, 7.691, 14.585], [8.294, 1.517, 17.063], [0.261, 3.722, 15.35], [0.66, 8.76, 13.667], [10.279, 6.44, 14.782], [3.012, 0.175, 16.688], [2.533, 8.843, 17.052], [8.48, 5.175, 11.026], [3.621, 2.015, 13.425], [8.393, 0.012, 19.024], [9.292, 10.484, 17.123], [7.737, 6.955, 15.39], [6.852, 0.269, 14.52], [5.998, 6.988, 18.831]]}, "structure_after_r2SCAN": {"cell_angstrom": [10.5, 10.5, 30.0], "elements": "Si O Si Si Si O O O O Si O O Si O O O O O Si O O Si O O Si Si O Si O Si O O O O Si O O Si O Si O O O Si Si O Si Si Si O Si O O O Si O O O O O O O O Si O O O O O Si O O Hf O Hf O O O O O O Hf O O O Hf Hf O Hf O O Hf Hf Hf O O Hf O Hf O O Hf Hf Hf O Hf O O O Hf O O Hf Hf Hf O O O O O O Hf O O Hf O O O O O O O O O O Hf O O Hf Hf O O O O O O Rb O Rb O O Nb O Rb Rb O Nb Rb Rb O", "tags": "0000100111000100000111001101100111011011100001101100001110011011110010002212121222122121222221112111211221222211221221211221112222211111121111111111111111111111", "positions_angstrom": [[8.664, 9.329, 6.486], [10.185, 8.838, 6.425], [7.684, 6.596, 6.339], [7.259, 2.282, 8.765], [8.544, 8.626, 11.597], [2.057, 10.131, 6.407], [5.978, 1.662, 7.971], [2.978, 5.376, 11.491], [4.684, 7.42, 12.171], [2.829, 2.402, 9.319], [9.453, 3.037, 5.492], [3.985, 9.291, 7.882], [4.941, 5.082, 6.512], [9.914, 10.525, 9.204], [10.035, 4.465, 7.741], [1.264, 8.725, 8.471], [8.048, 9.364, 8.006], [1.68, 3.224, 8.538], [7.469, 8.053, 8.806], [4.76, 9.929, 13.137], [3.613, 7.296, 9.76], [1.084, 10.453, 14.182], [6.226, 5.941, 5.996], [8.746, 0.332, 5.876], [5.297, 4.38, 9.408], [4.11, 6.417, 11.042], [8.416, 2.32, 7.65], [9.148, 0.768, 10.424], [4.218, 3.197, 9.565], [5.539, 1.998, 6.426], [4.389, 0.881, 6.155], [0.962, 6.71, 12.254], [10.079, 8.358, 10.642], [7.745, 1.47, 10.045], [3.386, 0.126, 7.197], [2.374, 2.095, 10.847], [0.635, 5.015, 10.205], [2.026, 5.938, 6.36], [8.813, 10.277, 11.648], [5.359, 8.982, 12.039], [6.799, 3.744, 9.31], [6.88, 1.986, 5.503], [7.811, 8.13, 5.738], [4.512, 8.522, 9.184], [0.859, 4.606, 8.655], [10.221, 1.869, 10.942], [1.144, 1.192, 11.387], [1.22, 8.806, 6.849], [1.353, 5.209, 11.738], [5.357, 5.396, 10.659], [9.922, 4.499, 6.112], [8.8, 5.603, 5.717], [1.813, 5.718, 7.961], [5.887, 7.891, 8.665], [10.656, 7.471, 13.444], [0.97, 4.055, 12.713], [6.96, 8.815, 12.312], [4.932, 5.23, 8.116], [3.539, 5.602, 5.894], [1.427, 10.234, 10.714], [1.108, 1.044, 12.981], [0.9, 5.006, 5.596], [4.938, 9.429, 10.48], [0.447, 9.342, 9.747], [7.812, 7.831, 10.329], [9.116, 7.779, 12.903], [4.967, 3.49, 6.202], [1.839, 7.519, 6.107], [10.419, 0.322, 15.267], [8.409, 1.913, 6.079], [7.998, 6.759, 7.954], [3.024, 1.074, 8.44], [6.917, 5.775, 22.918], [8.029, 4.025, 22.627], [5.205, 0.555, 20.258], [10.75, 0.522, 22.43], [1.39, 9.343, 20.689], [8.359, 2.276, 24.441], [9.095, 4.142, 18.754], [5.55, 2.272, 24.393], [10.749, 4.018, 22.425], [4.253, 0.522, 24.016], [5.026, 1.019, 15.942], [2.781, 0.521, 22.624], [8.03, 0.527, 22.628], [2.676, 9.078, 18.929], [1.665, 2.272, 22.906], [6.639, 5.782, 20.801], [1.667, 9.272, 22.909], [3.108, 9.273, 24.439], [3.108, 2.275, 24.432], [9.505, 4.022, 24.014], [1.667, 5.771, 22.907], [10.476, 4.041, 20.292], [9.371, 2.325, 20.505], [8.509, 9.546, 17.015], [6.918, 9.276, 22.916], [1.366, 7.44, 18.825], [10.484, 7.519, 20.301], [9.36, 5.774, 20.682], [5.501, 0.525, 22.433], [5.247, 7.524, 20.301], [2.679, 5.791, 19.272], [9.504, 0.524, 24.016], [8.361, 5.773, 24.443], [2.688, 2.541, 18.971], [10.802, 2.273, 24.386], [5.551, 5.774, 24.392], [2.779, 7.522, 22.625], [6.914, 2.275, 22.916], [4.133, 9.277, 20.379], [3.874, 4.175, 18.732], [4.253, 7.521, 24.017], [4.251, 4.022, 24.016], [10.509, 10.968, 20.341], [10.748, 7.521, 22.426], [5.551, 9.272, 24.389], [3.589, 0.619, 18.703], [3.108, 5.772, 24.438], [0.811, 10.649, 18.342], [6.659, 2.3, 20.74], [9.507, 7.522, 24.017], [8.361, 9.278, 24.443], [1.348, 4.164, 18.805], [5.274, 4.036, 20.304], [4.118, 5.768, 20.694], [5.5, 7.522, 22.432], [10.803, 5.77, 24.382], [5.5, 4.022, 22.434], [2.78, 4.024, 22.621], [10.803, 9.267, 24.385], [6.621, 9.245, 20.761], [9.079, 7.426, 18.764], [3.862, 7.375, 18.766], [4.145, 2.329, 20.453], [7.857, 9.2, 19.116], [1.378, 5.778, 20.817], [8.029, 7.526, 22.633], [7.916, 2.36, 19.059], [7.929, 5.772, 19.267], [1.393, 2.164, 20.585], [9.338, 9.206, 20.563], [6.633, 4.074, 18.8], [6.532, 0.517, 18.796], [2.466, 2.208, 16.973], [2.497, 10.72, 14.891], [3.342, 7.847, 14.658], [8.842, 1.979, 17.029], [0.572, 3.942, 15.441], [0.9, 8.951, 13.634], [10.621, 6.669, 14.794], [3.436, 0.603, 16.563], [3.132, 9.256, 16.995], [8.516, 5.189, 11.128], [3.942, 2.032, 13.204], [8.963, 0.504, 19.014], [9.761, 10.898, 17.097], [8.241, 7.135, 15.787], [7.171, 0.199, 14.444], [6.61, 7.473, 18.786]]}, "run_times": ["melt and quench of 2 cells with the learned potential PET-MAD, 64 runs (160 atoms): 2,134 to 6,205 s each on 4 vCPUs (AMD EPYC, Intel Xeon).", "r²SCAN relaxation, 126 runs (160 atoms): 122 to 906 s each on 16 vCPUs (AMD EPYC, Intel Xeon).", "HSE06 single point, 4 runs (160 atoms): 405 to 897 s each on 16 vCPUs (AMD EPYC, Intel Xeon)."]}